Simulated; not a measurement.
{"formula": "NaTmGeO4", "space_group": "Pnma", "property": "electronic permittivity and Born charges", "method": {"name": "HSE06 perturbation theory, with the ions held, on the structure from r²SCAN", "program": "our DFT code", "known_error": "In our tests of HSE06 on 19 crystals without moments, the electronic permittivity was typically 2% from the measured one, and at worst 35% too low, but no tested crystal had 4f in the core."}, "notes": ["The indices and the reflectance, at normal incidence, hold well below the gap and above the vibrations, and the polarisability is by Clausius and Mossotti's relation. A single permittivity is a mean over directions, and the single index and the reflectance follow from the mean electronic permittivity. The principal indices are listed lowest first, and the birefringence is their spread.", "Tensors have x along a and y in the plane of a and b, and a Born tensor is that of the atom at its site's listed position, with a row for each direction of the field. An element's sites are numbered in the structure's order.", "The structure's stability wasn't tested in HSE06.", "The remaining notes are on the crystal's structure and ground state.", "Tm is calculated as trivalent, with its 4f electrons held in the core, so their moment and levels are left out. Its PAW file is pslibrary's, regenerated with an added f projector that was set by agreement with VASP.", "Tm's empty 4f level may really lie below the conduction band, and narrow the gap.", "The gap in r²SCAN is usually too narrow, unless a real 4f level lies inside it."], "caution": "Some of these results are doubtful; see the notes after them.", "structure": {"cell": {"a": 11.272, "b": 6.344, "c": 5.231}, "sites": [["Na", "4a", 0, 0, 0], ["Tm", "4c", 0.2233, 0.25, 0.4951], ["Ge", "4c", 0.4022, 0.25, 0.0535], ["O", "4c", 0.0468, 0.25, 0.3279], ["O", "4c", 0.3888, 0.25, 0.7248], ["O", "8d", 0.1752, 0.5402, 0.7091]], "relaxed_in": "r²SCAN", "starting_structure": "a calculated one from the Materials Project"}, "values": {"electronic_permittivity": 2.95, "refractive_index": 1.72, "principal_refractive_indices": [1.706, 1.709, 1.74], "birefringence": 0.034, "reflectance_below_the_gap": 0.07, "electronic_polarisability_Å3_per_formula_unit": 8.8, "electronic_permittivity_tensor": [[3.03, 0, 0], [0, 2.92, 0], [0, 0, 2.91]], "born_charges_e": [{"site": "Na", "mean": 1.07, "tensor": [[1.03, -0.15, 0], [-0.1, 0.99, 0.06], [0.01, 0.03, 1.19]]}, {"site": "Tm", "mean": 3.7, "tensor": [[3.96, 0, 0.11], [0, 3.83, 0], [0.11, 0, 3.32]]}, {"site": "Ge", "mean": 3.08, "tensor": [[3.27, 0, 0.14], [0, 2.98, 0], [-0.13, 0, 2.98]]}, {"site": "O1", "mean": -1.94, "tensor": [[-3.02, 0, -0.08], [0, -1.41, 0], [-0.15, 0, -1.4]]}, {"site": "O2", "mean": -1.88, "tensor": [[-1.87, 0, -0.5], [0, -1.34, 0], [-0.57, 0, -2.41]]}, {"site": "O3", "mean": -2.02, "tensor": [[-1.69, 0.26, -0.31], [0.33, -2.52, -0.34], [-0.37, -0.29, -1.84]]}]}, "ground_state": {"method": "r²SCAN", "program": "our DFT code", "energy_above_hull_meV_per_atom": 0, "magnetic_order_without_4f_moments": "none"}, "notes_on_the_results": {"notes": ["The field's k-mesh was a little too coarse. So HSE06's response is corrected by two thirds of the change that r²SCAN shows from that mesh to a converged one, since HSE06's electronic permittivity changed by about that share in our tests. Uncorrected, the mean electronic permittivity is 2.94."]}, "run_times": {"this_property": ["Our DFT code, HSE06 single point (28 atoms, 8 k-points): 50 s on 16 vCPUs (AMD EPYC).", "Our DFT code, HSE06 DFPT permittivity and Born charges with their ground state (28 atoms, 8 k-points): 15 min on 16 vCPUs (AMD EPYC).", "Our DFT code, r²SCAN DFPT permittivity and Born charges with their ground state, 2 runs (28 atoms): 70 s (8 k-points) and 3.9 min (24 k-points, 96-point k-mesh for the field's response in a reduced basis) on 16 vCPUs (AMD EPYC).", "Together these used 5.6 vCPU-hours."]}}